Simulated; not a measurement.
{"formula": "MgAs4", "space_group": "P4_12_12", "property": "relaxed structure and formation energy", "method": {"name": "r²SCAN", "program": "dft", "known_error": "On compounds other than oxides and halides in our tests, it missed measured formation enthalpies by 0.06 eV per atom and volumes by 1.6% on average. Its competing phases and elements may have used one too. Put on one zero, their energies agreed within 0.13 meV per atom in nine of ten, but about one magnetic run in fifty ended in another state."}, "notes": ["A learned potential took the relaxation's first steps, and DFT finished it. No distortion of lower symmetry was looked for, except any that an order of spins or orbitals brings, so the crystal may be unstable against one.", "The hull is built from a list of measured and predicted phases of these elements, in the same method. Most of those were relaxed by a learned potential and then loosely by DFT, which in a few left the potential's cell as it was.", "A label such as As1 counts that element's sites, in the structure's order.", "The formation energy is relative to hcp Mg and black As (not its usual form).", "The gap in r²SCAN is typically 20 to 30% too narrow, by our tests."], "structure": {"cell": {"a": 5.435, "c": 15.895}, "sites": [["Mg", "4a", 0.1974, 0.1974, 0], ["As", "8b", 0.0205, 0.9007, 0.1251], ["As", "8b", 0.0692, 0.676, 0.7975]], "relaxed_in": "r²SCAN", "before_relaxation": {"source": "a measured one from the Crystallography Open Database", "space_group": "P4_12_12", "cell": {"a": 5.385, "c": 15.798}, "sites": [["Mg", "4a", 0.198, 0.198, 0], ["As", "8b", 0.0233, 0.9006, 0.1251], ["As", "8b", 0.0668, 0.6754, 0.7971]]}}, "values": {"formation_energy_eV_per_atom": -0.305, "energy_above_hull_meV_per_atom": 0, "cohesive_energy_eV_per_atom": 2.94, "band_gap_eV": 1.15, "gap_is_direct": false, "least_direct_gap_eV": 1.18, "density_g_per_cm3": 4.58, "volume_Å3_per_atom": 23.48, "magnetic_order": "none", "dimensions_of_bonding": 3, "is_polar": false, "nearest_neighbours_Å": {"As–As": 2.42, "Mg–As": 2.73}, "neighbours": {"Mg": "6 As (2 at 2.73, 2 at 2.74 and 2 at 2.96 Å) [MgAs₆ octahedron, angles 85 to 97°]", "As1": "2 As at 2.42 and 2.43 Å (101° apart) and 2 Mg at 2.73 and 2.74 Å", "As2": "3 As (1 at 2.42, 1 at 2.43 and 1 at 2.47 Å) and 1 Mg at 2.96 Å"}, "lowest_mixture_of_other_formulas": [{"formula": "As", "share_of_atoms": 0.667}, {"formula": "Mg3As2", "space_group": "Ia-3", "share_of_atoms": 0.333, "formation_energy_eV_per_atom": -0.794, "structure_is_from": "the Materials Project"}]}, "measured": ["Measured at an unlisted temperature: a = 5.385 Å and c = 15.798 Å (Gérardin et al., Acta Crystallographica B 33, 2091, 1977; COD 2106317). The relaxed volume is 2.5% larger. In the measured cell, the relaxed fractional coordinates put every atom within 0.02 Å of its measured place.", "Measured: density 4.62 g/cm³.", "Measured: formation enthalpy -126 kJ/mol (298 K).", "Measured: volume 22.91 Å³/atom (diffraction)."], "notes_on_the_results": {"notes": ["Through its 6 As, Mg shares corners with 4 Mg (Mg–As–Mg 125°).", "Another structure of this formula, one built by analogy with a form of MgP₄, in space group P2_1/c, lies 4 meV per atom above the crystal, which counts as a tie, and has nearly the same volume.", "The relaxed crystal is itself among the listed phases, one from the Materials Project, and the Materials Project or the COD lists a sample in its space group.", "No moments survive from a start with parallel spins.", "The band gap is indirect, from Γ to a point near k = (0.07, 0.07, 0.05). At their nearest, the two edges' k-points lie 0.12 Å⁻¹ apart. The least direct gap lies at a point near k = (0.04, 0.04, 0). Here k is in the reciprocal axes of the conventional cell."]}, "run_times": {"relaxation_and_ground_state": ["r²SCAN single point, 2 runs (20 atoms): 26 s (100 k-points) and 31 s (18 k-points, spin-polarised) on 4 vCPUs (AMD EPYC).", "r²SCAN relaxation (20 atoms, 18 k-points, 6 steps): 27 s on 4 vCPUs (AMD EPYC).", "r²SCAN single point with band energies, 3 runs (20 atoms, 18 k-points): from 11 s (bands at 23 k-points) to 15 s (bands at 31 k-points) on 16 vCPUs (AMD EPYC), summing to 38 s.", "Together these used 16 vCPU-minutes."]}}